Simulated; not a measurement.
{"material": "amorphous SiO₂/largely crystalline HfO₂ with an oxide layer of 50% Al and 50% B", "family": "dipole layers between amorphous silica and largely crystalline hafnia", "design": {"dopant": "Al", "codopant": "B", "share": 50}, "added_cations_1e14_per_cm2": {"Al": 3.63, "B": 3.63}, "method": "Learned potentials made this structure. NEP89 quenched the two films, and PET-MAD relaxed them, and then, with every mass set to 25 u, melted the middle of the stack at 5000 K, held it at 3200 K for 4.5 ps, cooled it to 1400 K in 9 ps and then to 100 K, and relaxed it. r²SCAN at 500 eV (PAW, Γ point, dipole correction) then relaxed it for up to 12 steps, towards 0.12 eV/Å. Atoms tagged 0 stayed where the potentials put them, and those tagged 2 moved as one body. The undoped stacks' and crystalline oxides' values were calculated beforehand in the DFT code, with the same PAW files. A threshold shift is the vacuum step of a blank, which is the same stack with a layer of HfO₂, less this stack's.", "check_against_measurements": "This method missed its check: for six elements, differences between mean shifts were 0.32 V off, where 0.25 was allowed and predicting no change gives 0.44. That supports a large change's direction, and not its size. The other quantities are unchecked. Measured with Al alone, in other stacks: +40 mV for each 10¹⁴/cm² (Suarez-Segovia et al., IEEE Electron Device Letters), and +0.12 V for 0.56 nm of its oxide (Zheng et al., IEEE Transactions on Electron Devices, 2022). No measured shift was compared for B.", "limits": "There is no silicon channel, gate metal or fixed charge, and the layer was put at the interface by hand. The potentials have no explicit long-range electrostatics. PET-MAD's energies favour large dipoles more than r²SCAN's do, so it probably exaggerates differences between layers. The slab's free faces can set its gap. The melt's height is fixed by an assumed volume for each oxide, which the added thickness mostly repeats.", "note": "This is one small glass. Its step scatters from glass to glass by 0.6 to 1.2 V, depending on the layer, so only the mean of many is a prediction. A state's shares are as the DFT code divides it among the atoms, and another division would give other shares.", "zero_of_the_shifts": "The blank only adds HfO₂ to HfO₂, which should shift nothing, yet its vacuum step lies 0.26 ± 0.05 V from that of the stack with no layer, for an unknown cause. So the zero of these shifts is unsure by about that much, and those from the blank were mostly more negative than the measured ones.", "threshold_shift_of_all_cells_V": {"mean": 0.003, "standard_error": 0.094, "cells": 128, "mean_from_the_stack_with_no_layer": 0.268}, "r2SCAN": {"vacuum_step_hafnia_less_silica_eV": -1.177, "slab_gap_eV": 3.926, "highest_filled_state_shares": {"O": 0.96, "Si": 0.0, "Hf": 0.04, "Al": 0.0, "B": 0.0}, "lowest_empty_state_shares": {"O": 0.43, "Si": 0.0, "Hf": 0.57, "Al": 0.0, "B": 0.0}, "threshold_shift_V": -0.718, "largest_force_left_eV_per_angstrom": 0.085, "dopants": {"Al": {"effective_coordination_number": 3.93, "oxygen_bond_angstrom": 1.779, "share_of_its_oxygens_on_Si": 0.43, "share_of_its_oxygens_on_Hf": 0.43}, "B": {"effective_coordination_number": 3.18, "oxygen_bond_angstrom": 1.391, "share_of_its_oxygens_on_Si": 0.5, "share_of_its_oxygens_on_Hf": 0.25}}, "Si_O_Si_bridges": 41, "oxygens_on_one_Si": 14, "O_O_bonds": 0}, "structure_from_the_learned_potentials": {"cell_angstrom": [10.5, 10.5, 29.0], "elements": "O O O O Si Si O Si Si Si Si O O Si O O O O Si O O O Si O O O Si Si O Si Si Si Si O O O O Si O O O Si O Si O O O O Si O O O O O O Si Si O Si O O O O O Si O O O O Si O O Hf O O O O O O O O O O O O O O Hf O Hf O Hf O O Hf O O O O O Hf Hf O Hf O O O O O Hf O Hf Hf Hf O Hf O Hf O Hf O O O O O O Hf Hf Hf O Hf O O O Hf Hf Hf O O O O Hf Hf O Al O B O B Al B O O O O O B Al O O Al O O O", "tags": "11100110101111110100100100100100010101110111101110000011010011101010010111211112112221122211221212112121222222211222121212121112221211212112111211111111111111111111", "positions_angstrom": [[1.735, 4.969, 11.477], [7.358, 8.301, 15.35], [0.095, 7.523, 12.299], [1.158, 9.436, 7.567], [10.282, 9.322, 8.373], [7.304, 5.714, 12.309], [0.311, 0.959, 15.273], [3.871, 9.848, 6.881], [3.351, 2.449, 13.828], [7.702, 5.45, 6.832], [3.668, 0.299, 9.791], [4.18, 8.775, 13.103], [0.701, 6.813, 9.867], [7.928, 7.947, 13.931], [6.749, 4.4, 13.038], [9.746, 3.36, 12.93], [6.388, 6.367, 6.633], [1.01, 0.012, 12.898], [8.786, 3.986, 9.226], [4.925, 8.612, 6.711], [10.282, 4.454, 9.583], [4.45, 1.598, 9.202], [5.206, 7.167, 7.394], [0.038, 1.755, 11.16], [5.641, 7.363, 8.959], [8.546, 9.056, 5.793], [3.395, 7.698, 12.113], [4.771, 2.083, 7.689], [7.656, 3.997, 6.098], [1.096, 5.261, 10.042], [1.164, 9.407, 5.955], [3.706, 4.853, 8.289], [9.131, 0.048, 6.196], [4.824, 4.902, 9.46], [3.899, 6.18, 7.354], [8.316, 3.263, 10.63], [9.299, 10.493, 7.826], [9.188, 2.436, 11.738], [6.166, 10.48, 13.135], [4.389, 6.871, 11.198], [9.624, 7.906, 7.912], [1.414, 1.254, 11.876], [4.644, 3.36, 13.371], [7.728, 0.171, 13.414], [4.618, 10.133, 10.953], [0.422, 7.996, 5.547], [2.339, 0.783, 10.611], [6.773, 5.857, 10.815], [5.407, 6.259, 10.111], [3.931, 3.467, 7.457], [6.352, 2.299, 7.557], [4.395, 0.877, 6.646], [0.125, 0.099, 5.489], [2.744, 9.601, 5.696], [8.851, 9.722, 17.402], [0.916, 10.178, 14.499], [9.46, 7.758, 6.277], [8.394, 9.23, 13.056], [7.792, 2.586, 6.903], [8.871, 6.288, 6.057], [8.912, 5.798, 12.167], [8.249, 1.323, 12.434], [9.272, 7.014, 14.213], [8.246, 1.367, 5.914], [4.699, 10.279, 12.573], [8.867, 2.793, 8.115], [2.499, 4.282, 14.581], [2.251, 5.004, 8.988], [7.91, 5.144, 8.438], [0.696, 8.042, 10.882], [3.472, 9.816, 8.469], [0.022, 9.255, 10.001], [1.996, 0.819, 19.204], [6.76, 7.796, 17.886], [1.395, 9.581, 23.508], [2.25, 8.427, 11.252], [0.247, 5.401, 13.619], [5.486, 5.606, 19.263], [2.413, 9.664, 14.957], [6.637, 6.083, 23.51], [0.419, 7.932, 18.889], [4.907, 6.542, 15.416], [1.709, 7.831, 21.691], [9.453, 9.586, 23.458], [9.449, 6.09, 23.465], [8.365, 9.53, 19.89], [0.759, 4.734, 17.125], [5.49, 0.833, 23.079], [4.24, 4.34, 21.498], [8.082, 6.086, 21.988], [3.993, 0.967, 18.24], [2.341, 7.832, 19.031], [4.24, 0.833, 21.493], [6.965, 4.335, 21.695], [5.347, 6.339, 17.339], [6.964, 0.834, 21.694], [2.743, 6.047, 19.829], [4.196, 6.093, 23.456], [8.196, 6.169, 19.794], [9.675, 6.574, 17.028], [5.494, 4.335, 23.082], [5.342, 1.255, 19.607], [6.964, 7.835, 21.697], [3.397, 0.357, 16.379], [1.713, 0.833, 21.691], [9.492, 0.835, 21.504], [9.451, 2.584, 23.459], [6.638, 9.585, 23.511], [1.71, 4.337, 21.685], [2.828, 9.582, 21.975], [4.196, 9.586, 23.448], [6.788, 9.449, 16.815], [3.492, 7.825, 15.205], [0.247, 0.833, 23.086], [9.491, 4.337, 21.506], [5.489, 7.834, 23.083], [7.953, 0.411, 15.013], [0.248, 4.334, 23.086], [8.665, 1.765, 17.082], [0.245, 7.832, 23.089], [1.738, 6.787, 15.707], [1.394, 6.08, 23.509], [6.651, 4.667, 17.201], [1.394, 2.587, 23.502], [3.604, 7.652, 17.457], [1.873, 10.325, 17.496], [7.919, 3.405, 16.199], [2.83, 6.084, 21.977], [8.08, 9.585, 21.987], [4.197, 2.585, 23.447], [7.295, 4.465, 19.184], [6.638, 2.584, 23.506], [3.81, 0.919, 13.206], [0.137, 1.232, 19.019], [8.082, 2.584, 21.985], [8.958, 7.859, 18.965], [2.829, 2.586, 21.972], [5.529, 3.13, 19.281], [7.94, 2.553, 19.823], [9.492, 7.832, 21.505], [2.827, 6.771, 13.333], [3.836, 4.387, 19.324], [8.755, 0.86, 19.03], [4.239, 7.833, 21.495], [9.379, 0.384, 16.097], [10.454, 9.028, 15.163], [5.928, 3.584, 13.794], [9.254, 4.242, 15.058], [9.88, 4.28, 13.875], [2.214, 5.009, 16.188], [10.02, 5.218, 17.35], [3.267, 2.018, 15.394], [6.863, 7.035, 13.142], [6.604, 0.369, 18.412], [2.766, 9.58, 19.905], [2.042, 2.489, 12.792], [9.876, 6.484, 12.935], [10.49, 7.317, 15.601], [9.015, 4.411, 17.868], [3.587, 4.873, 17.367], [1.978, 5.168, 13.16], [4.874, 9.524, 16.02], [6.466, 3.009, 14.908], [2.868, 2.604, 19.845]]}, "structure_after_r2SCAN": {"cell_angstrom": [10.5, 10.5, 29.0], "elements": "O O O O Si Si O Si Si Si Si O O Si O O O O Si O O O Si O O O Si Si O Si Si Si Si O O O O Si O O O Si O Si O O O O Si O O O O O O Si Si O Si O O O O O Si O O O O Si O O Hf O O O O O O O O O O O O O O Hf O Hf O Hf O O Hf O O O O O Hf Hf O Hf O O O O O Hf O Hf Hf Hf O Hf O Hf O Hf O O O O O O Hf Hf Hf O Hf O O O Hf Hf Hf O O O O Hf Hf O Al O B O B Al B O O O O O B Al O O Al O O O", "tags": "11100110101111110100100100100100010101110111101110000011010011101010010111211112112221122211221212112121222222211222121212121112221211212112111211111111111111111111", "positions_angstrom": [[1.7, 5.058, 11.49], [7.287, 8.549, 15.329], [0.036, 7.663, 12.261], [1.158, 9.436, 7.567], [10.282, 9.322, 8.373], [7.224, 5.916, 12.332], [0.184, 1.302, 15.107], [3.871, 9.848, 6.881], [3.37, 2.465, 13.64], [7.702, 5.45, 6.832], [3.641, 0.312, 9.763], [4.106, 8.887, 13.058], [0.69, 6.849, 9.849], [7.867, 8.168, 13.921], [6.61, 4.664, 13.11], [9.754, 3.502, 12.907], [6.388, 6.367, 6.633], [0.95, 0.138, 12.842], [8.786, 3.986, 9.226], [4.925, 8.612, 6.711], [10.282, 4.465, 9.585], [4.45, 1.598, 9.202], [5.206, 7.167, 7.394], [-0.001, 1.87, 11.106], [5.641, 7.363, 8.959], [8.546, 9.056, 5.793], [3.35, 7.777, 12.072], [4.771, 2.083, 7.689], [7.656, 3.997, 6.098], [1.09, 5.297, 10.034], [1.164, 9.407, 5.955], [3.706, 4.853, 8.289], [9.131, 0.048, 6.196], [4.81, 4.915, 9.473], [3.899, 6.18, 7.354], [8.268, 3.351, 10.635], [9.299, 10.493, 7.826], [9.183, 2.57, 11.734], [6.161, 10.542, 13.044], [4.351, 6.9, 11.21], [9.624, 7.906, 7.912], [1.371, 1.339, 11.795], [4.538, 3.536, 13.26], [7.692, 0.335, 13.375], [4.61, 10.123, 10.883], [0.422, 7.996, 5.547], [2.305, 0.816, 10.558], [6.742, 5.931, 10.82], [5.37, 6.284, 10.118], [3.931, 3.467, 7.457], [6.352, 2.299, 7.557], [4.395, 0.877, 6.646], [0.125, 0.099, 5.489], [2.744, 9.601, 5.696], [8.74, 10.203, 17.356], [0.807, 10.46, 14.465], [9.46, 7.758, 6.277], [8.414, 9.429, 13.055], [7.792, 2.586, 6.903], [8.871, 6.288, 6.057], [8.826, 5.953, 12.206], [8.215, 1.497, 12.434], [9.213, 7.248, 14.203], [8.246, 1.367, 5.914], [4.708, 10.32, 12.482], [8.867, 2.793, 8.115], [2.305, 4.595, 14.655], [2.251, 5.004, 8.988], [7.91, 5.144, 8.438], [0.676, 8.095, 10.848], [3.472, 9.816, 8.469], [-0.004, 9.306, 9.991], [1.795, 1.381, 19.083], [6.622, 8.349, 17.819], [1.07, 10.155, 23.368], [2.234, 8.496, 11.172], [0.148, 5.587, 13.582], [5.236, 6.155, 19.166], [2.309, 9.989, 14.943], [6.312, 6.656, 23.37], [0.154, 8.465, 18.754], [4.786, 6.972, 15.348], [1.384, 8.404, 21.551], [9.128, 10.16, 23.318], [9.124, 6.664, 23.325], [8.052, 10.096, 19.776], [0.513, 5.085, 17.096], [5.165, 1.407, 22.939], [3.915, 4.914, 21.358], [7.757, 6.66, 21.848], [3.807, 1.473, 18.212], [2.074, 8.417, 18.846], [3.915, 1.407, 21.353], [6.64, 4.909, 21.555], [5.212, 6.907, 17.272], [6.639, 1.408, 21.554], [2.468, 6.648, 19.684], [3.871, 6.667, 23.316], [7.909, 6.699, 19.689], [9.462, 6.944, 17.01], [5.169, 4.908, 22.942], [5.277, 1.796, 19.484], [6.639, 8.408, 21.557], [3.321, 0.675, 16.385], [1.388, 1.407, 21.551], [9.167, 1.408, 21.364], [9.126, 3.158, 23.319], [6.314, 10.158, 23.37], [1.385, 4.911, 21.545], [2.503, 10.156, 21.834], [3.872, 10.159, 23.308], [6.707, 9.944, 16.616], [3.29, 8.13, 15.114], [-0.078, 1.406, 22.946], [9.166, 4.911, 21.366], [5.164, 8.408, 22.943], [7.824, 0.636, 14.978], [-0.077, 4.907, 22.946], [8.546, 2.216, 16.917], [-0.08, 8.405, 22.949], [1.534, 7.141, 15.68], [1.069, 6.653, 23.369], [6.458, 5.215, 17.11], [1.069, 3.16, 23.362], [3.422, 8.198, 17.317], [1.702, 10.748, 17.428], [7.713, 3.854, 16.166], [2.505, 6.658, 21.837], [7.755, 10.158, 21.847], [3.872, 3.159, 23.307], [7.01, 4.992, 19.102], [6.313, 3.158, 23.366], [3.846, 1.01, 13.043], [-0.068, 1.769, 18.871], [7.757, 3.158, 21.845], [8.689, 8.396, 18.906], [2.504, 3.16, 21.832], [5.222, 3.674, 19.154], [7.562, 3.001, 19.679], [9.167, 8.405, 21.364], [2.703, 6.943, 13.303], [3.544, 4.953, 19.204], [8.561, 1.37, 18.906], [3.914, 8.407, 21.355], [9.295, 0.804, 16.03], [10.326, 9.363, 15.173], [5.773, 3.818, 13.8], [9.007, 4.518, 14.908], [9.766, 4.488, 13.8], [1.967, 5.377, 16.16], [9.794, 5.603, 17.348], [3.213, 2.204, 15.219], [6.81, 7.293, 13.081], [6.427, 0.938, 18.15], [2.459, 10.118, 19.798], [2.036, 2.566, 12.686], [9.815, 6.658, 12.94], [10.321, 7.668, 15.621], [8.774, 4.81, 17.866], [3.359, 5.395, 17.277], [1.883, 5.337, 13.175], [4.821, 9.947, 15.905], [6.245, 3.27, 14.952], [2.515, 3.222, 19.697]]}, "run_times": ["melt and quench of 2 cells with the learned potential PET-MAD, 64 runs (164 atoms): 2,103 to 6,297 s each on 4 vCPUs (AMD EPYC, Intel Xeon).", "r²SCAN relaxation, 128 runs (164 atoms): 118 to 925 s each on 16 vCPUs (AMD EPYC, Intel Xeon).", "HSE06 single point, 4 runs (164 atoms): 369 to 558 s each on 16 vCPUs (AMD EPYC)."]}